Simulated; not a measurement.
{"formula": "Zr6O11", "space_group": "Pmm2", "property": "surface energy and band edges", "of": {"face": "(0 1 1)", "terminations": ["O, with 2 Zr at 0.35 Å beneath it as cut", "O, with O at 0.14 Å, 2 Zr at 0.37 Å, O at 0.60 Å, O at 0.73 Å, O at 1.19 Å, O at 1.30 Å, 2 Zr at 1.54 Å, O at 1.78 Å, O at 1.89 Å, O at 2.37 Å and O at 2.48 Å beneath it as cut"]}, "method": {"name": "r²SCAN on a slab, with HSE06 for the band edges that are marked so", "program": "dft", "known_error": "In our tests on ten faces, ionisation energies were on average 0.4 eV off in HSE06 and 0.8 in r²SCAN, and up to 1.1 and 1.7 too low (MgO), and seven faces' affinities 0.3 and 0.4 eV off on average, and up to 0.9 and 1.2; the surface energy is untested."}, "notes": ["The cut breaks 19.1 Zr–O (2.04 to 2.42 Å) bonds per nm², for the two new faces together.", "The slab's two sides differ, so its energy and stress are their means, and any pair of numbers is in the order of the terminations.", "The slab is bare and stoichiometric. A learned potential (PET-OMat) chose its cut and starting positions, from which r²SCAN relaxed it, with its middle held. A reconstruction may have been missed."], "caution": "Some of these results are doubtful; see the notes after them.", "values": {"mean_surface_energy_J_per_m2": 1.37, "ionisation_energy_eV": [3.52, 3.04], "electron_affinity_eV": [2.84, 2.36], "ionisation_energy_hse06_eV": [3.7, 3.17], "electron_affinity_hse06_eV": [2.54, 2.01], "mean_tensile_surface_stress_averaged_over_directions_N_per_m": 3.4, "outer_atoms_move_out_from_slab_middle_A": [{"O": -0.12}, {"O": -0.12}]}, "structure": {"cell": {"a": 3.587, "b": 3.604, "c": 15.612}, "sites": [["Zr", "1a", 0, 0, 0], ["Zr", "1a", 0, 0, 0.3313], ["Zr", "1a", 0, 0, 0.6645], ["Zr", "1d", 0.5, 0.5, 0.1665], ["Zr", "1d", 0.5, 0.5, 0.4969], ["Zr", "1d", 0.5, 0.5, 0.8319], ["O", "1b", 0, 0.5, 0.0655], ["O", "1b", 0, 0.5, 0.2337], ["O", "1b", 0, 0.5, 0.3972], ["O", "1b", 0, 0.5, 0.5641], ["O", "1b", 0, 0.5, 0.7311], ["O", "1b", 0, 0.5, 0.8984], ["O", "1c", 0.5, 0, 0.1046], ["O", "1c", 0.5, 0, 0.4311], ["O", "1c", 0.5, 0, 0.5989], ["O", "1c", 0.5, 0, 0.7669], ["O", "1c", 0.5, 0, 0.9351]], "relaxed_in": "r²SCAN", "starting_structure": "a calculated one from the Alexandria database", "slab": {"atoms": 85, "thickness_A": 17.6, "surface_cell": {"a": 3.59, "b": 16.02, "gamma": 90.0}}}, "ground_state": {"method": "r²SCAN", "program": "dft", "energy_above_hull_meV_per_atom": 82, "magnetic_order": "none"}, "notes_on_the_results": {"notes": ["The surface stress isn't converged with thickness: a thinner slab gives 4.0 N/m.", "Another cut of this face, which the learned potential puts about as low or lower, wasn't calculated to the end or failed a check.", "The remaining notes are on the crystal's structure and ground state.", "Learned potentials relaxed some other structures of this formula and put them higher, and DFT didn't calculate them, so one may still be lower.", "At its size, the gap in r²SCAN is typically 20 to 40% too narrow, by our tests, and can be under half the real one."]}, "run_times": {"this_property": ["The learned potential PET-OMat, first guess at the structure, which DFT may not use (17 atoms): 10 s on 4 vCPUs (AMD EPYC).", "The learned potential PET-OMat, screening and relaxations of candidate slabs, 5 runs (at most 128 atoms): from 70 s (1 face) to 5.3 min (13 faces) on 16 vCPUs, summing to 13 min.", "r²SCAN single point, 23 runs: from 14 s (51 atoms, 10 k-points, cell with vacuum) to 13 min (170 atoms, 32 k-points, cell with vacuum) on 16 vCPUs (AMD EPYC), summing to 35 min.", "r²SCAN single point, 4 runs: from 25 s to 31 s (both of those: 17 atoms, 160 k-points) on 4 vCPUs (AMD EPYC), summing to 1.9 min.", "r²SCAN single point, 2 runs: 20 s (17 atoms, 192 k-points) and 70 s (34 atoms, 80 k-points) on 4 vCPUs (AMD EPYC).", "r²SCAN relaxation in a fixed cell, 8 runs (14 k-points, cell with vacuum): from 29 s (51 atoms, 7 steps) to 4.0 min (85 atoms, 10 steps) on 16 vCPUs (AMD EPYC), summing to 16 min.", "r²SCAN single point with band energies, 4 runs (85 atoms, 16 k-points, cell with vacuum): from 1.8 min to 2.1 min (both of those: bands at 21 k-points) on 16 vCPUs (AMD EPYC), summing to 8.0 min.", "r²SCAN single point with band energies (17 atoms, 98 k-points, bands at 1 k-point): 15 s on 4 vCPUs (AMD EPYC).", "HSE06 single point with band energies (17 atoms, 98 k-points, bands at 6 k-points): 49 s on 16 vCPUs (AMD EPYC).", "HSE06 single point, 4 runs (51 atoms, cell with vacuum): from 62 s (5 k-points) to 3.2 min (10 k-points) on 16 vCPUs, summing to 8.0 min.", "Together these used 22 vCPU-hours.", "These runs were for 6 cuts of its faces together."]}}